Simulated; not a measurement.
{"formula": "GeO2", "space_group": "P4_2/mnm", "property": "the elastic constants, and the bulk, shear and Young's moduli", "method": {"name": "small strains, starting from the crystal as relaxed in r²SCAN+D3", "program": "our DFT code", "run_in": "r²SCAN+D3", "as_run": ["Our DFT code strained the relaxed crystal, in r²SCAN+D3."], "in_general": "The cell is strained slightly along each independent direction, its atoms are relaxed, and the elastic constants are read from the stresses, in the ground state's own method and magnetic order. The moduli are Hill's means for a dense polycrystal at 0 K. They say how a perfect crystal gives at first, and nothing of when it yields or breaks. Our DFT code, VASP or ABINIT gives the forces and stresses, and our own scripts fit the constants to them. Outside our DFT code they also relax the atoms, and they correct VASP's stress for its cutoff."}, "notes": ["Our DFT code strained the relaxed crystal, in r²SCAN+D3."], "structure": {"cell": {"a": 4.398, "c": 2.866}, "sites": [["Ge", "2a", 0, 0, 0], ["O", "4f", 0.3058, 0.3058, 0]], "relaxed_in": "r²SCAN+D3", "starting_structure": "a measured one from the Crystallography Open Database"}, "values": {"bulk_modulus_in_GPa": 258, "shear_modulus_in_GPa": 151, "Young's_modulus_in_GPa": 378}, "notes_on_the_results": {"notes": ["Elastic constants in GPa (atoms relaxed under strains of about 1%, x along a and y in the plane of a and b): C₁₁ = 335, C₁₂ = 195, C₁₃ = 182, C₃₃ = 593, C₄₄ = 161, C₆₆ = 268.", "A polycrystal, by Hill's mean: bulk modulus 258 GPa, shear modulus 151 GPa, Young's modulus 378 GPa, Poisson's ratio 0.26."]}, "run_times": {"this_calculation": ["Our DFT code, r²SCAN+D3 relaxation in a fixed cell for the elastic constants, 4 runs (6 atoms, 320 k-points): from 6 s (3 steps) to 22 s (4 steps) on 4 vCPUs, summing to 50 s."]}}